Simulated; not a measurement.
{"formula": "NiO", "space_group": "Fm-3m", "property": "the electronic and static permittivities, Born charges and optical vibrations at Γ", "method": {"name": "the dielectric response, starting from the crystal as relaxed in RPBE", "program": "our DFT code", "run_in": "RPBE", "as_run": ["Our DFT code calculated the response to a field and the vibrations at Γ by perturbation theory in RPBE, for the relaxed crystal, in its magnetic order and averaged over that order's domains."], "by_quantity": ["birefringence: RPBE, of the electrons alone, at long wavelengths; in size", "refractive index: RPBE, of the electrons alone, at long wavelengths"], "in_general": "Perturbation theory gives the electronic permittivity and, except in most magnets, the Born charges. Where it can't take the ground state's functional, another stands in. Harmonic vibrations give the ions' part. Against measurements, r²SCAN's electronic permittivity was typically 5% off (HSE06's 2%), at worst 31% high or 66% low, and the top frequency 3%. Across 120 crystals, r²SCAN's static permittivity was typically 4% off below 20, and 21% above. Our DFT code gives the electrons' response and force constants. A repeat uses VASP. Our own scripts take slopes where runs give only forces or Berry phases, impose symmetry and sum rules, find the modes, and apply Gonze and Lee's formulas.", "caveats": ["In our tests r²SCAN's ε∞ was 7% above measurement in GaAs, but 29% in Cu₂O, whose band edge has d states."]}, "notes": ["Our DFT code calculated the response to a field and the vibrations at Γ by perturbation theory in RPBE, for the relaxed crystal, in its magnetic order and averaged over that order's domains."], "caution": "Some of these results are doubtful; see the notes after them.", "structure": {"cell": {"a": 4.241}, "sites": [["Ni", "4a", 0, 0, 0], ["O", "4b", 0.5, 0.5, 0.5]], "relaxed_in": "RPBE", "starting_structure": "a measured one from the Crystallography Open Database"}, "values": {"electronic_permittivity": 14.94, "static_permittivity": 27.2, "refractive_index": 3.866, "birefringence": 0, "lowest_optical_vibration_at_Γ_in_cm⁻¹": 308, "highest_vibration_at_Γ_without_the_longitudinal_shift_in_cm⁻¹": 308, "highest_vibration_at_Γ_with_the_longitudinal_shift_in_cm⁻¹": 416}, "notes_on_the_results": {"notes": ["Electronic permittivity ε∞, with the ions held: 14.94. Well below the gap and above the vibrations, the mean gives a refractive index of 3.866. In RPBE, whose gaps are usually too narrow, the least direct gap is only 1.17 eV, so the index and the figures that follow from it may be too large. In our tests r²SCAN's ε∞ was 7% above measurement in GaAs, but 29% in Cu₂O, whose band edge has d states.", "Born charges in e, as means over directions: Ni +2.39, O −2.39.", "Static permittivity, with the ions free and the cell held: 27.2. The ions' part comes from the vibration at 308 cm⁻¹, whose kinetic energy is 79% O and 21% Ni.", "Optical vibrations at Γ, without the longitudinal shift, in cm⁻¹: 308* (×3). Those marked * are infrared-active. With the field that a long polar wave brings, the highest frequency in any direction is 416 cm⁻¹."], "on_the_method": {"caveats": ["In RPBE, whose gaps are usually too narrow, the least direct gap is only 1.17 eV, so the index and the figures that follow from it may be too large."]}}, "run_times": {"this_calculation": ["Our DFT code, RPBE DFPT Γ-point phonons, permittivity and Born charges with their ground state (4 atoms, 700 k-points, 1,400-point k-mesh for the field's response in a reduced basis, spin-polarised): 94 s on 16 vCPUs (Intel Xeon)."]}}